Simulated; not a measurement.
{"formula": "Cu2CrO4", "space_group": "Fd-3m", "property": "magnetic ground state among collinear orders", "method": {"name": "r²SCAN+U (U = 1 eV on Cr)", "program": "dft", "known_error": "On oxides and halides with a U in our tests, it told rightly whether a magnet has a net moment or is an antiferromagnet in 158 of 184, missed measured ordered moments by 0.3 μB on average, and gave an order to 10 of 11 that really have none. Its competing phases and elements may have used any of our builds. Put on one zero, their energies agreed within 0.13 meV per atom in nine of ten, but about one magnetic run in fifty ended in another state."}, "notes": ["The moments are spins alone, and a site's is that within a sphere whose radius is about 0.4 of its atom's shortest bond.", "The polarisation is averaged over about 0.1 eV, and is negative since it favours the spin of the negative moments.", "r²SCAN binds monovalent Cu in oxides too weakly against divalent Cu and the metal, by about 0.1 eV for each Cu atom in our test against measurement. So it makes Cu₂O unstable against CuO and Cu, though the real one is stable."], "caution": "Some of these results are doubtful; see the notes after them.", "values": {"magnetic_order": "ferrimagnetic", "kind_of_order_is_decided_in_this_method": true, "net_moment_μB_per_formula_unit": 0.0, "site_moments_μB": {"Cu": 0.58, "Cr": -1.5, "O": 0.19}, "spin_polarisation_at_fermi_level_percent": -100, "whole_band_gap_of_the_insulating_spin_eV": 2.89, "list_of_orders": [{"order": "the ground state's order (spins opposed in none of the Cu–Cu pairs at 2.92 Å and all of the Cr–Cu pairs at 3.42 Å)", "energy_meV_per_magnetic_atom": 0}, {"order": "spins opposed in 1/4 of the Cu–Cu pairs at 2.92 Å and 5/8 of the Cr–Cu pairs at 3.42 Å", "energy_meV_per_magnetic_atom": 84}, {"order": "spins opposed in 7/12 of the Cu–Cu pairs at 2.92 Å and 5/8 of the Cr–Cu pairs at 3.42 Å", "energy_meV_per_magnetic_atom": 92}]}, "structure": {"origin_choice": 2, "cell": {"a": 8.25}, "sites": [["Cu", "16c", 0, 0, 0], ["Cr", "8b", 0.375, 0.375, 0.375], ["O", "32e", 0.2507, 0.2507, 0.2507]], "relaxed_in": "r²SCAN+U (U = 1 eV on Cr)", "starting_structure": "a calculated one from the Open Quantum Materials Database"}, "ground_state": {"method": "r²SCAN+U", "program": "dft", "energy_above_hull_meV_per_atom": 125}, "notes_on_the_results": {"notes": ["By their coarse meshes of k-points, the list's energies can be several meV off.", "Spins are parallel out to 2.92 Å, and opposed in all of the Cr–Cu pairs at 3.42 Å and in none of the Cr–Cr pairs at 3.57 Å.", "This is the lowest state found from 18 collinear starts. The list's distances and energies, per Cu or Cr atom, are from rougher runs with fewer k-points, on the structure relaxed from parallel spins. Some spins of a parallel start turned over by themselves, so there is no relaxed parallel state to compare with. The list leaves out further states, from +103 up.", "The electrons with a U may settle in several states, and this is the lowest that a search found in this cell.", "It is a half-metal, with its gap in the spin of the positive moments.", "The crystal comes out as a metal with its U, which suits insulators: a U favours moments, and an order of charges or orbitals that would open a gap can be missed."]}}